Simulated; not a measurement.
{"formula": "Sr2PdGa5", "space_group": "Cmcm", "property": "electric field gradients and quadrupole couplings", "method": {"name": "r²SCAN", "program": "our DFT code", "known_error": "In our tests on 74 crystals, 83 quadrupole couplings of various elements lay typically 10% from the measured ones, and within 25% four times in five, though small ones can be far off."}, "notes": ["The gradients are for atoms at rest. Vzz is the tensor's principal value of largest size. A coupling is the size of eQVzz/h, for the isotope's tabulated quadrupole moment Q (Stone, IAEA, INDC(NDS)-0833, 2021). A site's number counts its element's sites in the structure's order.", "The gradient at Pd is what is left of large parts that cancel. In our repeats of gradients over 0.3 × 10²¹ V/m² that passed our other checks, our DFT code's and VASP's sizes differed by over a quarter at 3 of 36 sites of Pd and 12 of 55 of Pt."], "caution": "Some of these results are doubtful; see the notes after them.", "structure": {"cell": {"a": 4.396, "b": 17.127, "c": 9.246}, "sites": [["Sr", "4a", 0, 0, 0], ["Sr", "4c", 0, 0.1998, 0.25], ["Pd", "4c", 0, 0.5593, 0.25], ["Ga", "4c", 0, 0.412, 0.25], ["Ga", "8f", 0, 0.1869, 0.6092], ["Ga", "8f", 0, 0.3543, 0.5213]], "relaxed_in": "r²SCAN", "starting_structure": "a calculated one from the Alexandria database"}, "values": {"sites": {"Sr1": {"Vzz_1e21_V_per_m2": 4.05, "asymmetry": 0.86, "isotope": "87Sr", "quadrupole_coupling_size_MHz": 29.8, "highest_NQR_line_MHz": 4.66}, "Sr2": {"Vzz_1e21_V_per_m2": -3.71, "asymmetry": 0.38, "isotope": "87Sr", "quadrupole_coupling_size_MHz": 27.3, "highest_NQR_line_MHz": 4.5}, "Pd": {"Vzz_1e21_V_per_m2": 15.9, "asymmetry": 0.23, "isotope": "105Pd", "quadrupole_coupling_size_MHz": 253, "highest_NQR_line_MHz": 75.2}, "Ga1": {"Vzz_1e21_V_per_m2": 6.29, "asymmetry": 0.28, "Vzz_axis": "along a", "isotope": "69Ga", "quadrupole_coupling_size_MHz": 26.0, "highest_NQR_line_MHz": 13.2}, "Ga2": {"Vzz_1e21_V_per_m2": 5.68, "asymmetry": 0.78, "Vzz_axis": "at 61° to its shortest bond (to Ga)", "isotope": "69Ga", "quadrupole_coupling_size_MHz": 23.5, "highest_NQR_line_MHz": 12.9}, "Ga3": {"Vzz_1e21_V_per_m2": 6.62, "asymmetry": 0.46, "Vzz_axis": "at 81° to its shortest bond (to Pd)", "isotope": "69Ga", "quadrupole_coupling_size_MHz": 27.4, "highest_NQR_line_MHz": 14.2}}}, "ground_state": {"method": "r²SCAN", "program": "our DFT code", "energy_above_hull_meV_per_atom": 84, "magnetic_order": "none"}, "notes_on_the_results": {"notes": ["By Löwdin's projections, Ga1's p orbital along the axis of Vzz holds 0.56 electrons, and the two across it 0.69 each on average; Ga2's p orbital along the axis of Vzz holds 0.62 electrons, and the two across it 0.71 each on average; Ga3's p orbital along the axis of Vzz holds 0.64 electrons, and the two across it 0.77 each on average. These counts move charge from anions to cations, so they compare only between sites with like neighbours, and to about 0.03 electron. In our tests an imbalance of under 0.2 electron followed the gradient poorly.", "At Sr1, Sr2 and Pd, a coarser mesh of k-points may change the gradient by up to a quarter, or by 0.04 × 10²¹ V/m² where it is small.", "Where the asymmetry is near 1, Vzz's sign and axis say little."]}, "run_times": {"this_property": ["Our DFT code, r²SCAN single point with electric field gradients, 2 runs (16 atoms): 13 s (270 k-points) and 38 s (600 k-points) on 16 vCPUs.", "Our DFT code, r²SCAN single point (16 atoms, 270 k-points): 28 s on 16 vCPUs (Intel Xeon).", "Together these used 21 vCPU-minutes."]}}